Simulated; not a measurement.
{"formula": "C10H24Br2GeP2", "space_group": "C2/c", "property": "Bader charges", "method": {"name": "r²SCAN+rVV10, with Bader's analysis of the density", "program": "our DFT code", "known_error": "In our tests on over 100 crystals, our DFT code's and VASP's mean charges of an element differed by 0.01 e in the median, and by about 0.3 e at most, in perchlorates, where our DFT code's match a calculation with all the electrons."}, "notes": ["Sites are numbered by element in the order of the structure's list, and are given only where an element's atoms differ by 0.05 e or more.", "A Bader charge is not an oxidation state: in a salt it's usually smaller, and in an alloy it also counts how the atoms share the space.", "Our own script averages the atoms' charges, and gives any maximum of the density on a bond between two like atoms of a non-metal or metalloid to those atoms.", "The remaining notes are on the crystal's structure and ground state.", "In a crystal of molecules, the gap in r²SCAN+rVV10 was typically 35 to 45% narrower than by G₀W₀ in our tests."], "values": {"mean_charges_e": {"Ge": 0.67, "C": -0.38, "P": 1.7, "H": 0.04, "Br": -0.65}, "charges_of_unlike_sites_e": {"C1": -0.63, "C2": -0.61, "C3": -0.01, "C4": -0.64, "C5": -0.02, "H1": 0.01, "H2": 0.02, "H3": 0.07, "H4": 0.05, "H5": 0.08, "H6": 0.08, "H7": 0.03, "H8": 0.01, "H9": 0.07, "H10": 0.02, "H11": 0.06, "H12": 0.04}, "mean_basin_volumes_Å3": {"Ge": 26.6, "C": 10.4, "P": 11.1, "H": 6.5, "Br": 37.9}}, "structure": {"cell": {"a": 11.805, "b": 10.43, "c": 13.703, "beta": 114.27}, "sites": [["Ge", "4e", 0, 0.0209, 0.25], ["C", "8f", 0.0044, 0.1817, 0.018], ["C", "8f", 0.0091, 0.3454, 0.3088], ["C", "8f", 0.0429, 0.2883, 0.9621], ["C", "8f", 0.2246, 0.2275, 0.2119], ["C", "8f", 0.21, 0.3876, 0.8105], ["P", "8f", 0.0581, 0.1996, 0.1624], ["H", "8f", -0.0095, 0.2643, 0.6228], ["H", "8f", -0.0027, 0.3805, 0.5313], ["H", "8f", 0.0343, 0.4293, 0.173], ["H", "8f", 0.0424, 0.0902, 0.0061], ["H", "8f", 0.0964, 0.1713, 0.5138], ["H", "8f", 0.1076, 0.347, 0.3636], ["H", "8f", 0.1434, 0.2993, 0.9935], ["H", "8f", 0.1098, 0.3716, 0.7765], ["H", "8f", 0.2382, 0.3148, 0.1734], ["H", "8f", 0.2274, 0.474, 0.7737], ["H", "8f", 0.2592, 0.2451, 0.298], ["H", "8f", 0.2598, 0.095, 0.104], ["Br", "8f", 0.2265, 0.0471, 0.4204]], "relaxed_in": "r²SCAN+rVV10", "starting_structure": "a measured one from the Crystallography Open Database"}, "ground_state": {"method": "r²SCAN+rVV10", "program": "our DFT code", "energy_above_hull_meV_per_atom": 43, "magnetic_order": "none"}, "run_times": {"this_property": ["Our DFT code, r²SCAN+rVV10 single point with Bader charges (78 atoms, 60 k-points): 33 s on 16 vCPUs (AMD EPYC)."]}}